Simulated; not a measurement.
{"formula": "Y3CuSiS7", "space_group": "P6_3", "property": "quasiparticle band gap", "method": {"name": "G₀W₀ from r²SCAN with the DFT code's correction for the incomplete basis, without phonons or spin–orbit coupling, but for the values that name the coupling", "program": "The DFT code, with the basis correction from", "known_error": "In our tests on 40 compounds of Cu, G₀W₀ from r²SCAN with the basis correction and the self-energy's diagonal alone missed 26 measured band gaps by 0.3 eV on average (by 14% in the median) and by 0.8 at worst, and was too wide in 6 and too narrow in 20. It lay from 0.19 eV below to 0.78 eV above the 14 measured optical gaps, which excitons can lower, and differed from them by 7% in the median. Spin–orbit coupling was included in those tests."}, "notes": ["For the gap with spin–orbit coupling, each band edge is moved as the coupling moves it in r²SCAN.", "Excitons absorb light below this gap: by some tens of meV in a covalent semiconductor, by up to several tenths of an eV in an oxide, and by 1 to 4 eV where molecular ions or separate groups, such as NO₂⁻ or VO₄³⁻, hold them.", "Coordinates of k are in the reciprocal axes of the conventional cell."], "values": {"band_gap_eV": 3.05, "gap_type": "indirect", "valence_top_at": "near k = (0, 0, 0.29)", "conduction_bottom_at": "K", "least_direct_gap_eV": 3.25, "least_direct_gap_at": "near k = (0.32, 0.24, 0)", "numerical_error_eV": 0.26, "quasiparticle_weight_at_valence_top": 0.75, "quasiparticle_weight_at_conduction_bottom": 0.8, "gap_between_the_same_states_in_r²SCAN_eV": 2.06, "gap_between_the_same_states_with_bare_exchange_eV": 10.5, "band_gap_with_spin_orbit_eV": 3.04, "least_direct_gap_with_spin_orbit_eV": 3.24}, "structure": {"cell": {"a": 9.887, "c": 5.704}, "sites": [["Y", "6c", 0.1291, 0.3574, 0], ["Cu", "2a", 0, 0, 0.4558], ["Si", "2b", "1/3", "2/3", 0.5892], ["S", "2b", "1/3", "2/3", 0.2209], ["S", "6c", 0.0941, 0.2565, 0.4713], ["S", "6c", 0.1072, 0.5835, 0.7375]], "relaxed_in": "r²SCAN", "starting_structure": "a calculated one from the Materials Project"}, "ground_state": {"method": "r²SCAN", "program": "dft", "energy_above_hull_meV_per_atom": 0, "band_gap_eV": 2.06, "magnetic_order": "none"}, "notes_on_the_results": {"notes": ["On 16 k-points, with the screening and the empty bands cut off at 100 eV, G₀W₀'s gap is an unconverged 2.66 eV between the final edge states. Extrapolating the mesh, from 8 and 16 points, changes that by 0.00 eV. The DFT code's own correction for the incomplete basis, taken from two further runs on that finer mesh, one without it and one with it and with the program's own choice of bands and screening cutoff, changes it by +0.39 eV. An edge lies between the mesh's points, where the correction is interpolated. The numerical error is about ±0.26 eV, mostly from the basis. The basis's share of that error isn't measured for this crystal, but is taken as 40% of the correction, and at least 0.25 eV.", "The compact d levels of Cu converge very slowly with the basis in GW, so where they form a band edge, the gap rests on the DFT code's correction for that basis, and may be off by a few tenths of an eV.", "Spin–orbit coupling changes r²SCAN's gap by under 0.02 eV.", "As is usual, this G₀W₀ takes only the self-energy's diagonal, and linearises the quasiparticle equation. The weights Z are from the runs without the basis correction.", "The DFT code gives the quasiparticle levels and their correction for the basis, and our own scripts extrapolate them in k-points and interpolate them onto a denser mesh of k-points."]}, "run_times": {"this_property": ["G₀W₀@r²SCAN quasiparticle energies with their ground state, 2 runs (24 atoms, 1,194 bands, 100 eV screening cutoff): 33 s (2×2×2 k-mesh) and 3.0 min (16 k-points) on 16 vCPUs (AMD EPYC).", "r²SCAN single point with band energies, 2 runs (24 atoms, 36 k-points): 19 s (bands at 1 k-point) and 26 s (bands at 4 k-points) on 4 vCPUs (AMD EPYC).", "G₀W₀@r²SCAN quasiparticle energies without the basis correction, with their ground state (24 atoms, 16 k-points, 1,194 bands, 100 eV screening cutoff): 11 min on 4 vCPUs (Intel Xeon).", "G₀W₀@r²SCAN quasiparticle energies with the basis correction, with their ground state (24 atoms, 16 k-points, 737 bands, 101 eV screening cutoff): 8.8 min on 4 vCPUs (Intel Xeon).", "r²SCAN+SOC single point with band energies (24 atoms, 36 k-points, with a search for the band edges over many further k-points): 37 s on 16 vCPUs (AMD EPYC).", "Together these used 2.5 vCPU-hours."]}}